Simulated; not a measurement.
{"formula": "SrNi4In2", "space_group": "I4/mcm", "property": "relaxed structure and formation energy", "method": {"name": "r²SCAN", "program": "dft", "known_error": "On magnetic metals in our tests, it missed measured formation enthalpies by 0.08 eV per atom and volumes by 2% on average. Its competing phases and elements may have used any of our builds. Put on one zero, their energies agreed within 0.13 meV per atom in nine of ten, but about one magnetic run in fifty ended in another state."}, "notes": ["A learned potential took the relaxation's first steps, and DFT finished it. No distortion of lower symmetry was looked for, except any that an order of spins or orbitals brings, so the crystal may be unstable against one.", "The hull is built from a list of measured and predicted phases of these elements, in the same method. Most of those were relaxed by a learned potential and then loosely by DFT, which in a few left the potential's cell as it was.", "In our tests the cohesive energies of 22 transition metals missed by 0.4 eV per atom on average, and a compound carries its elements' errors in proportion.", "The states at the Fermi level are averaged over about 0.1 eV.", "The formation energy is relative to fcc Sr (ferromagnetic in r²SCAN, unlike the real metal; the moments lower that metal by about 8 meV per Sr atom), ferromagnetic fcc Ni and tetragonal In.", "Our list of phases has no other structure of this formula, so none was compared."], "caution": "Some of these results are doubtful; see the notes after them.", "structure": {"cell": {"a": 7.925, "c": 7.81}, "sites": [["Sr", "4a", 0, 0, 0.25], ["Ni", "16l", 0.1173, 0.6173, 0.1535], ["In", "8h", 0.3236, 0.8236, 0]], "relaxed_in": "r²SCAN", "before_relaxation": {"source": "a calculated one from the Alexandria database", "space_group": "I4/mcm", "cell": {"a": 7.942, "c": 7.939}, "sites": [["Sr", "4a", 0, 0, 0.25], ["Ni", "16l", 0.1222, 0.6222, 0.1568], ["In", "8h", 0.3276, 0.8276, 0]]}}, "values": {"formation_energy_eV_per_atom": -0.187, "energy_above_hull_meV_per_atom": 80, "cohesive_energy_eV_per_atom": 3.79, "band_gap_eV": 0.0, "states_at_fermi_level_per_eV_per_atom": 0.6, "unenhanced_sommerfeld_coefficient_mJ_per_K2_per_mol_of_atoms": 1.42, "density_g_per_cm3": 7.47, "volume_Å3_per_atom": 17.52, "magnetic_order": "antiferromagnetic", "kind_of_order_is_decided_in_this_method": false, "net_moment_μB_per_formula_unit": 0.0, "dimensions_of_bonding": 3, "is_polar": false, "nearest_neighbours_Å": {"Ni–Ni": 2.39, "Ni–In": 2.6, "Sr–Ni": 3.26}, "neighbours": {"Sr": "8 Ni at 3.26 Å, 8 In at 3.51 Å and 2 Sr at 3.91 Å", "Ni": "4 Ni (2 at 2.39, 1 at 2.40 and 1 at 2.63 Å), 4 In (1 at 2.60, 2 at 2.66 and 1 at 2.79 Å) and 2 Sr at 3.26 Å", "In": "8 Ni (2 at 2.60, 4 at 2.66 and 2 at 2.79 Å) and 4 Sr at 3.51 Å"}, "shortest_distances_of_other_pairs_Å": {"In–In": 3.95}, "lowest_mixture_of_other_formulas": [{"formula": "Ni", "share_of_atoms": 0.571}, {"formula": "SrIn2", "space_group": "P6_3/mmc", "share_of_atoms": 0.429, "formation_energy_eV_per_atom": -0.621, "structure_is_from": "the Materials Project"}], "energy_above_that_mixture_meV_per_atom": 80}, "notes_on_the_results": {"notes": ["The relaxed crystal is itself among the listed phases, one from Alexandria.", "The magnetic order is undecided, since the lowest states are too close to rank with confidence. DFT often gives a metal weak moments that the real one lacks, so this one's may not be real.", "In its magnetic order, a distortion strains the crystal by up to 0.2%, which is averaged out in the structure that is given."]}, "run_times": {"relaxation_and_ground_state": ["The learned potential PET-OMat, first guess at the structure, which DFT may not use (14 atoms): 8 s on 4 vCPUs (Intel Xeon).", "r²SCAN single point, 11 runs (14 atoms): from 27 s to 1.7 min (both of those: 5×5×5 k-mesh, spin-polarised, light settings) on 4 vCPUs (Intel Xeon), summing to 9.8 min.", "r²SCAN single point, 22 runs (spin-polarised): from 9 s (28 atoms, 96 k-points, light settings) to 62 s (28 atoms, 256 k-points) on 16 vCPUs, summing to 8.0 min.", "r²SCAN relaxation, 3 runs (spin-polarised): from 25 s (14 atoms, 192 k-points, 7 steps) to 2.1 min (28 atoms, 256 k-points, 5 steps) on 16 vCPUs, summing to 3.7 min.", "r²SCAN single point, 4 runs (14 atoms, 5×5×5 k-mesh, spin-polarised, light settings): 72 s to 8.4 min each on 16 vCPUs, summing to 17 min.", "r²SCAN single point with band energies (28 atoms, 256 k-points, bands at 97 k-points, spin-polarised): 3.3 min on 16 vCPUs (Intel Xeon).", "Together these used 9.3 vCPU-hours."]}}